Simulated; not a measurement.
{"formula": "Ba2PdBi3", "space_group": "Pmm2", "property": "relaxed structure and formation energy", "method": {"name": "r²SCAN+rVV10", "program": "dft"}, "notes": ["A learned potential took the relaxation's first steps, and DFT finished it. No distortion of lower symmetry was looked for, except any that an order of spins or orbitals brings, so the crystal may be unstable against one.", "The hull is built from a list of measured and predicted phases of these elements, in the same method. Most of those were relaxed by a learned potential and then loosely by DFT, which in a few left the potential's cell as it was.", "In our tests the cohesive energies of 22 transition metals missed by 0.4 eV per atom on average, and a compound carries its elements' errors in proportion.", "Without spin–orbit coupling, which lowers free atoms of Tl, Pb, Bi and Po, the cohesive energy is too high.", "The states at the Fermi level are averaged over about 0.1 eV.", "A label such as Ba1 counts that element's sites, in the structure's order.", "The formation energy is relative to bcc Ba, fcc Pd (ferromagnetic in r²SCAN+rVV10, unlike the real metal; the moments lower that metal by about 10 meV per Pd atom) and rhombohedral Bi."], "structure": {"cell": {"a": 4.799, "b": 4.999, "c": 8.781}, "sites": [["Ba", "1a", 0, 0, 0], ["Ba", "1b", 0, 0.5, 0.4835], ["Pd", "1c", 0.5, 0, 0.301], ["Bi", "1c", 0.5, 0, 0.6093], ["Bi", "1d", 0.5, 0.5, 0.1845], ["Bi", "1d", 0.5, 0.5, 0.8193]], "relaxed_in": "r²SCAN+rVV10", "before_relaxation": {"source": "a calculated one from the Alexandria database", "space_group": "Pmm2", "cell": {"a": 4.878, "b": 5.069, "c": 8.9}, "sites": [["Ba", "1a", 0, 0, 0], ["Ba", "1b", 0, 0.5, 0.4828], ["Pd", "1c", 0.5, 0, 0.3009], ["Bi", "1c", 0.5, 0, 0.6095], ["Bi", "1d", 0.5, 0.5, 0.1837], ["Bi", "1d", 0.5, 0.5, 0.8196]]}}, "values": {"formation_energy_eV_per_atom": -0.795, "energy_above_hull_meV_per_atom": 82, "cohesive_energy_eV_per_atom": 3.55, "band_gap_eV": 0.0, "states_at_fermi_level_per_eV_per_atom": 0.37, "unenhanced_sommerfeld_coefficient_mJ_per_K2_per_mol_of_atoms": 0.86, "density_g_per_cm3": 7.94, "volume_Å3_per_atom": 35.11, "magnetic_order": "none", "formation_energy_with_spin_orbit_eV_per_atom": -0.797, "band_gap_with_spin_orbit_eV": 0.0, "states_at_fermi_level_with_spin_orbit_per_eV_per_atom": 0.37, "dimensions_of_bonding": 3, "is_polar": true, "nearest_neighbours_Å": {"Pd–Bi": 2.7, "Bi–Bi": 3.11, "Ba–Bi": 3.56, "Ba–Pd": 3.57}, "neighbours": {"Ba1": "2 Pd at 3.57 Å and 10 Bi (4 at 3.81, 4 at 3.82 and 2 at 4.19 Å)", "Ba2": "8 Bi (2 at 3.56, 4 at 3.64 and 2 at 3.80 Å) and 4 Pd at 3.82 Å", "Pd": "3 Bi (2 at 2.70 and 1 at 2.71 Å) and 6 Ba (2 at 3.57 and 4 at 3.82 Å)", "Bi1": "1 Pd at 2.71 Å, 2 Bi at 3.11 Å and 6 Ba (4 at 3.64 and 2 at 4.19 Å)", "Bi2": "2 Pd at 2.70 Å (135° apart), 1 Bi at 3.21 Å and 6 Ba (2 at 3.56 and 4 at 3.82 Å)", "Bi3": "3 Bi (2 at 3.11 and 1 at 3.21 Å) and 6 Ba (2 at 3.80 and 4 at 3.81 Å)"}, "lowest_mixture_of_other_formulas": [{"formula": "BaPdBi2", "space_group": "Cmcm", "share_of_atoms": 0.667, "formation_energy_eV_per_atom": -0.762, "structure_is_by_analogy": true}, {"formula": "Ba11Bi10", "space_group": "Immm", "share_of_atoms": 0.269, "formation_energy_eV_per_atom": -1.142, "structure_is_by_analogy": true}, {"formula": "Ba2Bi3", "space_group": "Immm", "share_of_atoms": 0.064, "formation_energy_eV_per_atom": -0.952, "structure_is_from": "the Materials Project"}], "energy_above_that_mixture_meV_per_atom": 82}, "notes_on_the_results": {"notes": ["The values with spin–orbit coupling rest on a further run, with no atom moved. All the others leave it out. The coupling's change in the states at the Fermi level is only rough, above all near a band's edge, since its tetrahedra aren't corrected for the bands' curvature.", "Another structure of this formula, one built by analogy with a form of Ba₂PdP₃, in space group P2_1/c, lies 11 meV per atom above the crystal.", "No moments survive from a start with parallel spins."], "on_the_method": {"known_error": "On compounds with a large volume per atom in our tests, it missed measured formation enthalpies by 0.06 eV per atom and volumes by 1.7% on average. Its competing phases and elements may have used any of our builds. Put on one zero, their energies agreed within 0.13 meV per atom in nine of ten, but about one magnetic run in fifty ended in another state."}}, "run_times": {"relaxation_and_ground_state": ["The learned potential PET-MAD, first guess at the structure, which DFT may not use (6 atoms): 15 s on 4 vCPUs (Intel Xeon).", "r²SCAN+rVV10 single point, 3 runs (6 atoms): from 10 s (48 k-points, spin-polarised) to 19 s (150 k-points, spin-polarised, light settings) on 4 vCPUs (AMD EPYC), summing to 45 s.", "r²SCAN+rVV10 relaxation, 2 runs (6 atoms, 7 steps): 15 s (180 k-points) and 26 s (392 k-points) on 16 vCPUs (AMD EPYC).", "r²SCAN+rVV10 single point with band energies (6 atoms, 192 k-points, bands at 203 k-points): 13 s on 16 vCPUs (AMD EPYC).", "r²SCAN+rVV10 single point with density of states (6 atoms, 108 k-points, 864-point k-mesh for the density of states): 15 s on 16 vCPUs (AMD EPYC).", "r²SCAN+rVV10+SOC single point with density of states (6 atoms, 108 k-points, 864-point k-mesh for the density of states): 35 s on 16 vCPUs (AMD EPYC).", "Together these used 32 vCPU-minutes."]}}